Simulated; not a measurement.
{"fragment": "Hf(N(CH3)2)2Cp(NH)", "formula": "HfC9H18N3", "abbreviations": {"Cp": "cyclopentadienyl, C5H5"}, "face": "HfN(100)", "about": "Part of a network of reactions for the thermal atomic layer deposition of HfN on itself. The slab was cut from the crystal at rev-vdW-DF2's lattice (a = 4.529 Å), and is 6.9 Å thick, with its lowest 50% of atoms held and Hf and N outermost. In rev-vdW-DF2 it had the lowest surface energy of 6 endings with the film's own formula, of 6 low-index faces that aren't polar, each in its smallest cell. In rev-vdW-DF2's tests of this slab with Cl, CO and an adatom, a finer k-mesh than the energies' moved an energy of adsorption by up to 0.02 eV (1.1%), a wider cell (where the site was the same) by 0.01 eV (0.6%), and more held layers by 0.07 eV (3.0%), where the percentages are of those energies' mean size. Its low work function can bring the program's warning of density in the vacuum, but 7.5 Å more vacuum moved the energies of NH₃, NH₂ and Br by at most 0.001 eV (0.1% of their binding). Vibrations are taken on a rigid slab, so by the reduced mass the stretch of a bond to one of its N, other than H's, can be a quarter or more too low.", "method": "Plane-wave PAW DFT. rev-vdW-DF2 made the structures and vibrations, from starts that learned potentials proposed, and r²SCAN+rVV10, optB88-vdW and RPBE are single points on those structures. optB88-vdW is close kin to rev-vdW-DF2, so their agreement shows little, and RPBE has no dispersion, so it binds large fragments too weakly. A star marks what is adsorbed. Each fragment is alone in its cell on a clean face, where a film that grows is crowded and rough. Energies are electronic, with no zero-point energy unless they say so. The slab is Hf60N60, with its lowest 60 atoms held, in a cell of 1.54 nm² by 25 Å, with a dipole correction. Its k-mesh is 2×2 shifted for structures and 3×3 shifted for energies, which are extrapolated from a Gaussian smearing of 0.2 eV. Each energy had a search for lower electronic states. rev-vdW-DF2's also tested for a magnet, and the other methods have spin only where it found one. Free molecules and solids were relaxed in rev-vdW-DF2 too, in cells and meshes of their own, and each method has one cutoff for them and the slab. Atoms count as bonded within 1.22 times the sum of their covalent radii plus 0.1 Å, and hollows of different stacking aren't told apart. Wavenumbers are with the slab held still, so by the reduced mass the stretch of a bond to one of its atoms is too low, by up to about half where that atom is much the lighter.", "search": "The learned potential PET-MAD relaxed 112 starts, which were made by docking it at random sites. It then tried 96 changes to the lowest. Another learned potential relaxed 144 more starts. DFT relaxed 4 of the proposed structures.", "known_errors": ["Against 9 binding energies of H, O and small molecules on Ru, Rh and Ir, derived from measurements, the mean absolute error was 0.33 eV (29% of the mean size) in rev-vdW-DF2, 0.49 (43%) in r²SCAN+rVV10, 0.33 (29%) in optB88-vdW and 0.29 (25%) in RPBE. In rev-vdW-DF2, all of them were too strong. RPBE's error is mostly that of NH₃ and two alkanes, which it binds too weakly or not at all. In rev-vdW-DF2, 7 differences between them of over 0.2 eV (0.61 on average) were 25% off, and 100% had the right sign. So rev-vdW-DF2 missed our pass mark (0.2 eV and 25%, with differences under 50% off and 85% right in sign). Trends between faces are barely tested. No measured case had a halogen, a precursor or a large ligand, or was on Mo or a compound.", "In all 26 whole reactions that were checked against tabulated enthalpies (of metal halides, carbonyls and RuO₄), all four methods put the way from the gaseous precursor to the film too far uphill, by a mean 1.6 to 1.9 eV a molecule (47% to 57% of the mean size). Their spread doesn't show this error, and how it's shared among the steps is unknown.", "A random 75 early fragments were searched again, about three times as hard and from another seed. In rev-vdW-DF2 that found a state over 0.1 eV lower (3% of a mean formation energy) in 6 of them, by at most 0.8 eV. The larger ones among them had had about 50 to 65 starts on PET-MAD, where later ones have 112."], "first_starts_that_became_something_else_on_PET-MAD": {"Hf(N(CH3)2)Cp(NH)* + N(CH3)2*": 4, "Hf(N(CH3)2)2(Cp)* + NH*": 2, "Hf(N(CH3)2)2(NH)* + (Cp)*": 1, "Hf(cyclo[CCHCHCHCH])(N(CH3)2)2(NH)* + H*": 1}, "formation_energy_eV": {"reaction": "Hf(solid) + 9 CH4(g) + 3 NH3(g) → Hf(N(CH3)2)2Cp(NH)* + 13.5 H2(g)", "rev-vdW-DF2": 3.6, "r²SCAN+rVV10": 3.88, "optB88-vdW": 2.97, "RPBE": 8.06, "range": "5.09 eV, 110% of their mean size (0.91 eV without RPBE)", "signs": "agree"}, "in_rev-vdW-DF2": {"bonded": "Hf to 4 Hf and 1 N; N to 1 Hf (×3)", "bonds_to_the_slab_Å": {"Hf1–N(s)": [2.36], "Hf1–Hf(s)": [3.26, 3.41, 3.41, 3.44], "N6–Hf(s)": [2.25], "N15–Hf(s)": [2.25], "N30–Hf(s)": [2.08]}, "own_bonds_Å": {"Hf1–N6": 2.45, "C2–N6": 1.47, "N6–C7": 1.47, "Hf1–N15": 2.45, "C11–N15": 1.47, "N15–C16": 1.47, "Hf1–C20": 2.59, "Hf1–C22": 2.58, "C20–C22": 1.41, "Hf1–C24": 2.59, "C22–C24": 1.41, "Hf1–C26": 2.6, "C24–C26": 1.42, "Hf1–C28": 2.6, "C20–C28": 1.42, "C26–C28": 1.42, "Hf1–N30": 2.04}, "bader_charge_e": -1.08, "bader_charges_e": {"Hf1": 2.0, "C2": 0.3, "N6": -1.18, "C7": 0.31, "C11": 0.31, "N15": -1.18, "C16": 0.3, "C20": -0.13, "C22": -0.15, "C24": -0.13, "C26": -0.16, "C28": -0.16, "N30": -1.41}, "work_function_eV": {"clean": 2.87, "with_it": 2.97}, "d_band_centre_of_the_bonded_atoms_when_clean_eV": 1.44, "largest_move_of_a_slab_atom_Å": 0.3, "wavenumbers_cm-1": "50 65 79 89 109 110 122 126 174 188 224 228 240 245 250 252 269 275 286 294 316 318 344 347 412 429 496 498 508 508 559 597 597 699 769 790 791 835 839 876 886 893 897 1005 1019 1019 1023 1051 1052 1059 1061 1093 1094 1102 1103 1141 1192 1193 1248 1351 1352 1373 1375 1378 1380 1410 1411 1423 1424 1434 1437 1444 1447 1460 1461 2681 2690 2737 2745 2885 2886 2901 2903 2998 3000 3034 3034 3132 3142 3154 3167 3172 3424", "poses_and_their_eV_above_it_on_the_structures_mesh": [["Hf to 4 Hf and 1 N; N to 1 Hf (×3)", 0.0], ["Hf to 4 Hf and 1 N; N to 1 Hf (×3)", 0.13], ["Hf to 4 Hf and 1 N; N to 1 Hf (×3)", 0.27], ["Hf to 4 Hf and 1 N; N to 1 Hf (×2); N to 2 Hf", 0.45]], "structure_Å": "Hf1 0.00 0.00 2.51; C2 -2.18 2.61 2.70; H3 -1.27 3.16 2.43; H4 -3.07 3.13 2.26; H5 -2.33 2.68 3.79; N6 -2.11 1.22 2.23; C7 -3.30 0.52 2.72; H8 -4.23 0.97 2.30; H9 -3.25 -0.54 2.46; H10 -3.42 0.61 3.82; C11 2.00 -2.68 2.72; H12 1.04 -3.13 2.46; H13 2.14 -2.75 3.81; H14 2.84 -3.29 2.28; N15 2.06 -1.30 2.23; C16 3.33 -0.72 2.70; H17 3.46 -0.81 3.80; H18 3.40 0.34 2.43; H19 4.20 -1.26 2.26; C20 1.10 -0.37 4.83; H21 1.81 -1.19 4.96; C22 -0.29 -0.46 5.03; H23 -0.84 -1.35 5.33; C24 -0.84 0.82 4.82; H25 -1.88 1.08 4.95; C26 0.21 1.70 4.46; H27 0.12 2.76 4.24; C28 1.42 0.96 4.46; H29 2.40 1.36 4.25; N30 -1.04 -1.73 2.23; H31 -1.40 -2.32 2.99; Hf(s) 1.19 1.98 -0.03; Hf(s) 1.97 -1.16 -0.02; Hf(s) -1.95 1.19 -0.02; Hf(s) -1.17 -1.94 0.16; N(s) 0.00 0.00 0.15"}, "run_times": ["a search for a fragment's poses with the learned potential PET-MAD (151 atoms): 1,098 s on 16 vCPUs (Intel Xeon).", "relaxations with a learned potential, and not DFT (151 atoms): 48 s on one shared H100.", "rev-vdW-DF2 relaxation of a slab, 5 runs (120 to 151 atoms): 125 to 1,326 s each on 16 vCPUs (AMD EPYC, Intel Xeon).", "a run of the DFT code that needed more memory, 2 runs (120 to 151 atoms): 219 to 1,107 s each on 16 vCPUs (AMD EPYC, Intel Xeon).", "rev-vdW-DF2 single point on a slab, with a search for lower electronic states, 2 runs (120 to 151 atoms): 570 to 928 s each on 32 vCPUs (AMD EPYC).", "r²SCAN+rVV10 single point on a slab, with a search for lower electronic states, 2 runs (120 to 151 atoms): 899 to 974 s each on 16 vCPUs (Intel Xeon).", "optB88-vdW single point on a slab, with a search for lower electronic states, 2 runs (120 to 151 atoms): 219 to 225 s each on 16 vCPUs (AMD EPYC).", "RPBE single point on a slab, with a search for lower electronic states, 2 runs (120 to 151 atoms): 162 to 451 s each on 16 vCPUs (AMD EPYC, Intel Xeon).", "rev-vdW-DF2 single point on a slab, with a search for lower electronic states (120 atoms): 70 s on 16 vCPUs (AMD EPYC).", "rev-vdW-DF2 force constants of an adsorbate by finite differences in the DFT code, 6 runs (151 atoms): 1,316 to 8,757 s each on 16 vCPUs (AMD EPYC, Intel Xeon)."]}